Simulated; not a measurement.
{"formula": "V3Pd", "space_group": "Pm-3n", "property": "core-level shift in X-ray photoemission", "of": {"line": "Pd 3d", "reference": "palladium, in space group 225"}, "method": {"name": "r²SCAN without spin–orbit coupling, with a core electron lifted to the Fermi level on one atom in a supercell of 32 atoms, and the valence electrons relaxed (ΔSCF). Our own script subtracts the reference crystal's result", "program": "VASP 6.6.1", "known_error": "Our only tests on magnets were ten lines of Fe, Co, Ni, NiO, Co₃Sn₂S₂, CuBi₂O₄ and VN (to which r²SCAN gives moments), of which divalent Cu's lay 1.5 eV below the measured one, and the others from 0.7 below to 0.4 above, while in ionic oxides without moments most lines were about 1 eV too high."}, "notes": ["A positive shift is a higher binding energy than the reference's. The initial-state part is from the level's depth in the ground state, and the screening part is positive where the hole is screened less well than in the reference. Satellites, vibrations and surfaces are left out.", "The level's depth is from the crystal's own cell, and the screening part from two runs of the supercell with the same settings, with the hole and without. There the hole's atom is a species of its own, and the others may have softer PAW files.", "The reference was calculated at its measured structure.", "The remaining notes are on the crystal's structure and ground state.", "r²SCAN can give a metal moments that are too large, or that the real one lacks, and can choose the wrong order."], "caution": "The crystal's structure or ground state is in some doubt; see the notes after the results.", "values": {"binding_energy_from_the_fermi_level_eV": 337.17, "binding_energy_shift_eV": 2.09, "initial_state_part_eV": 1.71, "screening_part_eV": 0.38, "counted_from": "the Fermi level", "reference_counted_from": "the Fermi level"}, "structure": {"cell": {"a": 4.799}, "sites": [["V", "6c", 0.25, 0, 0.5], ["Pd", "2a", 0, 0, 0]], "relaxed_in": "r²SCAN", "starting_structure": "a measured one from the Crystallography Open Database"}, "ground_state": {"method": "r²SCAN", "program": "our DFT code", "energy_above_hull_meV_per_atom": 4, "magnetic_order": "antiferromagnetic"}, "notes_on_the_results": {"notes": ["The spins were started in the crystal's antiferromagnetic order. The reference, palladium, is calculated with no moments allowed, so any shift includes what the moments themselves do.", "The remaining notes are on the crystal's structure and ground state.", "Learned potentials relaxed some other structures of this formula and put them higher, and DFT didn't calculate them, so one may still be lower."]}, "run_times": {"this_property": ["VASP, r²SCAN ground state with its core levels, 2 runs: 15 s (1 atom, 24×24×24 k-mesh) and 10 min (8 atoms, 864 k-points, spin-polarised) on 16 vCPUs.", "VASP, r²SCAN ΔSCF core-level binding energy from a ground state and a core-hole run, 2 runs (4×4×4 k-mesh): 4.9 min (27 atoms) and 20 min (32 atoms, spin-polarised) on 16 vCPUs (AMD EPYC).", "Together these used 9.4 vCPU-hours.", "Its runs, timed or not, include those on its reference."]}}